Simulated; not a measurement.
{"formula": "PbMn7O12", "space_group": "Im-3", "property": "band gap", "method": {"name": "HSE06, without phonons or spin–orbit coupling", "program": "dft", "known_error": "In our tests HSE06 and r²SCAN disagreed on which magnets are half-metals, as on Co₂MnSi and Co₂FeSi, and we have no test of one spin's gap against measurement."}, "notes": ["HSE06 exaggerates a metal's splitting of the spins, and can make a half-metal of one that really has no such gap, or no moments.", "The calculation keeps the crystal's symmetry, so it could miss a gap that needs orbitals or charges to order, or atoms to pair.", "The remaining notes are on the crystal's structure and ground state.", "r²SCAN+U can choose the wrong magnetic order, or give one to a crystal that really has none."], "caution": "The crystal's structure or ground state is in some doubt; see the notes after the results.", "values": {"band_gap_eV": 0.0, "gap_of_one_spin_eV": 3.96, "sizes_of_the_largest_moments_within_atomic_spheres_μB": {"Mn": 3.43}}, "measured": ["Measured on Mn7O12Pb (R-3): ordered moment 3.64 μB (for Mn, the largest of three sites' main Fourier components, at 1.5 K, by neutron diffraction, on a powder)."], "structure": {"cell": {"a": 7.448}, "sites": [["Pb", "2a", 0, 0, 0], ["Mn", "6b", 0, 0.5, 0.5], ["Mn", "8c", 0.25, 0.25, 0.25], ["O", "24g", 0, 0.1813, 0.3141]], "relaxed_in": "r²SCAN+U (U = 1.7 eV on Mn)", "starting_structure": "a calculated one from the Materials Project"}, "ground_state": {"method": "r²SCAN+U", "program": "dft", "energy_above_hull_meV_per_atom": 17, "band_gap_eV": 0.0, "band_gap_with_spin_orbit_eV": 0.0, "magnetic_order": "ferromagnetic", "kind_of_order_is_decided_in_this_method": false}, "notes_on_the_results": {"notes": ["It is a half-metal in HSE06: the minority spin has a gap of 3.96 eV, with the Fermi level about 1.7 eV above the gap's lower edge.", "In r²SCAN+U it is a half-metal too.", "The remaining notes are on the crystal's structure and ground state.", "The Mn ions lie on a symmetry axis and, by a rough count from the net moment, may have their d level partly filled, and no run started from a Jahn–Teller distortion that alternates from ion to ion. So r²SCAN+U could have missed a gap that needs such a distortion, or an order of the orbitals or charges.", "The crystal comes out as a metal with its U, which suits insulators: a U favours moments, and an order of charges or orbitals that would open a gap can be missed."]}, "run_times": {"this_property": ["HSE06 single point with band energies (20 atoms, 5×5×5 k-mesh, bands at 5 k-points, spin-polarised): 6.7 min on 16 vCPUs (AMD EPYC).", "HSE06 single point with band energies (20 atoms, 5×5×5 k-mesh, bands at 5 k-points, spin-polarised): 3.6 min on 32 vCPUs (AMD EPYC).", "PBEsol+U single point, 6 runs (20 atoms, 3×3×3 k-mesh, spin-polarised): 7 to 11 s each on 4 vCPUs (AMD EPYC), summing to 54 s.", "PBEsol+U search for the lowest filling of the orbitals (20 atoms, 3×3×3 k-mesh, spin-polarised, light settings): 96 s on 4 vCPUs (AMD EPYC).", "Together these used 3.9 vCPU-hours."]}}